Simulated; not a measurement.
{"formula": "Ti6NbIr5", "space_group": "Cmmm", "property": "optical response and colour of a metal", "method": {"name": "r²SCAN", "program": "dft", "known_error": "In our tests on 21 metals, its reflectance near 633 nm missed the measured one by 4 percentage points in the median, but by 19 to 28 in copper, TiN and AuAl₂, and in an earlier test by 38 in VN."}, "notes": ["The spectrum is that of independent particles, without local fields or spin–orbit coupling. The free electrons' damping isn't calculated, but taken as 0.1 eV. The transitions between bands are smeared by 0.1 eV, and their lifetimes, which would smooth peaks and dips, are left out.", "A reflectance is a flat surface's at normal incidence, and the colour is that of its mirror reflection in daylight. They and ε are means over polarisations. The film is free-standing and has that mean ε, and the sunlight is AM1.5G. The sphere is far smaller than the wavelength, and a value for a range is a mean over photon energy. The dip is the lowest clear local minimum from 390 to 750 nm, and its place is only rough.", "The lowest plasmon is taken as the first energy at which ε₁ rises through zero with an ε₂ under 2, or under 5 if that zero is sharp. The strongest peak of energy loss can lie far higher. Over 8 eV ε₁ often grazes zero, so the plasmon can be many eV wide, and another zero could have counted. Its energy hasn't been tested against measurement."], "caution": "The crystal's structure or ground state is in some doubt; see the notes after the results.", "values": {"unscreened_plasma_energy_of_free_electrons_eV": 4.13, "least_unscreened_plasma_energy_over_polarisations_eV": 3.31, "polarisation_of_plasmon_and_onset": "along c", "lowest_plasmon_eV": 11.64, "interband_onset_eV": null, "reflectance_percent": {"450 nm": 53, "550 nm": 62, "633 nm": 65, "650 nm": 65}, "permittivity_at_633_nm": {"ε1": -2.6, "ε2": 39}, "dip_in_reflectance": {"wavelength_nm": 410, "reflectance_percent": 49}, "interband_ε2": {"0.5 eV": 52, "0.75 eV": 44, "1 eV": 37, "1.25 eV": 37, "1.5 eV": 37, "2 eV": 37, "3 eV": 17, "5 eV": 14}, "plasmonic_quality_−ε1/ε2_at_633_nm": 0.07, "colour_CIELAB": {"L*": 83, "a*": -1, "b*": 8, "C*": 8}, "sunlight_absorbed_by_an_opaque_piece_percent": 39, "daylight_through_a_10_nm_film_percent": 14, "width_of_hyperbolic_range_eV": 0.0, "absorption_of_a_small_sphere_in_water_um2_per_um3": {"400 to 700 nm": 11, "700 to 1350 nm": 3.3}, "mean_interband_ε2_from_800_to_2500_nm": 40}, "structure": {"cell": {"a": 4.331, "b": 12.996, "c": 6.433}, "sites": [["Ti", "4k", 0, 0, 0.2478], ["Ti", "8n", 0, 0.3333, 0.2471], ["Nb", "2b", 0.5, 0, 0], ["Ir", "2c", 0.5, 0, 0.5], ["Ir", "4i", 0, 0.1696, 0], ["Ir", "4j", 0, 0.1671, 0.5]], "relaxed_in": "r²SCAN", "starting_structure": "a calculated one from the Alexandria database"}, "ground_state": {"method": "r²SCAN", "program": "dft", "energy_above_hull_meV_per_atom": 10, "magnetic_order": "none"}, "notes_on_the_results": {"notes": ["The free electrons' plasma energy is 4.13 eV (3.4 along a, 3.3 along b and 5.3 along c). The plasmon is given for light polarised along c, where the crystal conducts best. That polarisation's ε₁ first rises through zero at 1.21 eV, but with an ε₂ of 30 that is too damped to count as a plasmon. The lowest zero that is sharp, or has little loss, is the plasmon at 11.64 eV.", "Up to 8 eV, the mean ε₂ of the transitions between bands has a local peak of 21 at 3.8 eV. For light polarised along c, the ε₂ of the transitions between bands is already over 1 at 0.3 eV, the lowest energy that is looked at, so no onset is given. A clear window, in which it stays under 1 just above the plasmon, is looked for only where the plasmon lies under 5 eV.", "At 633 nm, by axis, ε is −2.7 + 43i along a, −5.8 + 40i along b and 0.75 + 33i along c. Depending on the polarisation, it reflects 66% along a, 67% along b and 61% along c, a contrast of 5 points by the unrounded values.", "The absorption of a small sphere of it in water has no strong, clear peak between 0.5 and 5 eV, but rises to 35 μm² per μm³ by 5 eV. The sphere's plasmon needs ε₁ near −3.5 and a small ε₂.", "From 0.52 eV to 1.20 eV, ε₁ is negative for one polarisation and positive for another, and that is the widest of several such stretches. But to count as hyperbolic it has to be larger in size than ε₂ in both, and no such range is 0.05 eV wide. Within that stretch it comes nearest at 0.91 eV, where ε is 17 + 42i along a, 16 + 43i along b and −15 + 34i along c.", "The remaining notes are on the crystal's structure and ground state.", "The crystal lies 10 meV per atom above another structure of this formula, one built by analogy with a form of Ti₆NbRh₅, in space group Immm."]}, "run_times": {"this_property": ["r²SCAN single point with independent-particle optics (12 atoms, 320 k-points, 80-point k-mesh for the optics, 204 bands, k·p interpolation between the k-points): 2.7 min on 4 vCPUs (Intel Xeon)."]}}